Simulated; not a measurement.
{"formula": "NaBaNiH3", "space_group": "P6_3/mmc", "property": "band gap", "method": {"name": "HSE06, without phonons or spin–orbit coupling, but for the values that name the coupling", "program": "dft", "known_error": "In our tests on eight compounds of Cr, Fe, Co or Ni without moments, HSE06's gap was always wider than the measured one, by 0.5 to 2.3 eV, about as much as it lay above plain r²SCAN's."}, "notes": ["HSE06's band edges were sought on its k-mesh, at points where the ground state's bands lie at or near their edges, and where its own levels pointed to a narrower gap. So a place that symmetry doesn't fix is usually taken from those bands, and is only rough.", "Coordinates of k are in the reciprocal axes of the conventional cell."], "values": {"band_gap_eV": 2.03, "gap_type": "indirect", "valence_top_at": "M", "conduction_bottom_at": "near k = (0, 0, 0.38)", "least_direct_gap_eV": 2.4, "least_direct_gap_at": "near k = (0.49, 0, 0.42)", "band_gap_with_spin_orbit_eV": 2.02}, "structure": {"cell": {"a": 5.894, "c": 5.75}, "sites": [["Na", "2a", 0, 0, 0], ["Ba", "2c", "1/3", "2/3", 0.25], ["Ni", "2d", "1/3", "2/3", 0.75], ["H", "6h", 0.8212, 0.6424, 0.25]], "relaxed_in": "r²SCAN", "starting_structure": "a calculated one, made by putting other elements into a structure from the Materials Project or the Crystallography Open Database and relaxing it with the learned potential PET-OMat"}, "ground_state": {"method": "r²SCAN", "program": "dft", "energy_above_hull_meV_per_atom": 43, "band_gap_eV": 1.28, "magnetic_order": "none"}, "notes_on_the_results": {"notes": ["The gap with spin–orbit coupling is HSE06's, less the 0.01 eV that the coupling takes from the gap in r²SCAN on this structure."]}, "run_times": {"this_property": ["HSE06 single point with band energies (12 atoms, 5×5×5 k-mesh, bands at 7 k-points): 12 s on 16 vCPUs (AMD EPYC).", "r²SCAN+SOC single point with band energies (12 atoms, 4×4×4 k-mesh, with a search for the band edges over many further k-points): 4 s on 16 vCPUs (AMD EPYC).", "Together these used 4.3 vCPU-minutes.", "Of these, the runs added for a study of the band edges with spin–orbit coupling (methods run: r²SCAN+SOC) used 64 vCPU-seconds.", "A calculation may also rest on runs that weren't added for it."]}}